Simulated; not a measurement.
{"formula": "PbSe", "space_group": "Fm-3m", "property": "a dopant's or impurity's charge states, levels and formation energy", "of": {"defect": "Ga on Pb's site"}, "series": ["Guests on Pb's site in PbSe (Fm-3m)", "Ga on Pb's site in different crystals"], "results": {"r²SCAN+rVV10": {"method": {"name": "r²SCAN+rVV10 supercell at one k-point, searched from several starting structures in PBEsol, corrected for its size, and set against HSE06's band edges, with the energies of the states that are stable or nearly so from a larger supercell of 128 atoms at four k-points", "program": "VASP 6.6.1 for the supercells and the alignment of the band edges, and our DFT code for the host's permittivities, gap in HSE06 and competing phases, with our own scripts for the search, the relaxations and the size correction", "known_error": "As it's run here, 23 levels of single acceptors were 0.20 eV from measured ones on average, or 48% of their mean depth, and mostly too deep. It gave no value for 1 more, which may be the harder ones. For impurities of all sorts it missed our pass mark in Ge, since it lacked over a fifth of the levels and it often mistook the change from one guest to another: 29 levels were 24% of the gap off on average, and mostly too high. The tests of the method as it's run here weren't blind: the calculation, and our rules for which values count, were refined after results on those cases had been seen, though nothing was fitted to them. With earlier builds and no larger supercell, a blind test missed our pass mark on 15 acceptors, whose depths were 0.20 eV from measured ones on average (75% of the mean depth), and mostly too large. Formation energies were checked only for 8 interstitial 3d metals in Si, and were 0.43 eV (16%) from measured ones on average, and mostly too low.", "formation_energies": "They are VASP's, all lowered by 0.03 eV, which is our DFT code's difference from it on single points at a charge of +1, each with its own elements. That is because VASP's PAW files here are lighter."}, "values": {"host_band_gap_in_HSE06_eV": 0.72, "stable_charges": [1, -1], "transition_levels": [{"charges": "+1/-1", "above_valence_band_eV": 0.43, "below_conduction_band_eV": 0.29}], "formation_energy_with_fermi_level_at_valence_band_top_eV": {"+1": 0.51, "0": 1.22, "-1": 1.38}, "formation_energy_with_fermi_level_in_mid_gap_eV": 0.87, "growth_for_these_energies": {"favours_the_defect": "most", "chemical_potentials_from_elements_at_0_K_eV": {"Ga": -0.02, "Pb": 0.0}, "in_equilibrium_with": ["solid GaSe from the Materials Project"]}, "capture_of_a_carrier": {"check_of_the_relaxation_energy": {"method": "r²SCAN+rVV10 in VASP, on its own structures, corrected for each cell's size", "in_the_first_supercell_at_one_k_point_eV": 0.44, "in_128_atoms_with_four_k_points_eV": 0.49, "doubt": "With the atoms held in the first supercell, that method's carrier may be mixed with its band, so that value isn't settled."}, "charge_before": 0, "captures": "electron", "zero_phonon_line_eV": 0.56, "relaxation_energy_eV": null, "mean_phonon_energy_meV": null, "huang_rhys_factor": null, "classical_barrier_to_nonradiative_capture_eV": null, "emission_peak_if_radiative_eV": null, "emission_width_at_300_K_eV": null}}, "bader_charges": {"method": "Bader's partition of r²SCAN+rVV10's density in our DFT code, on VASP's structures and spins, in units of e. They are usually much smaller than formal charges.", "by_the_cell's_charge": {"+1": {"guest": 1.1, "atom_that_it_replaces": 0.96, "nearest_neighbours": [{"element": "Se", "count": 4, "mean_charge": -0.89, "in_the_perfect_crystal": -0.96}]}, "−1": {"guest": 0.54, "atom_that_it_replaces": 0.96, "nearest_neighbours": [{"element": "Se", "count": 6, "mean_charge": -0.95, "in_the_perfect_crystal": -0.96}]}}}, "second_code": {"method": "Our DFT code repeated the stable states in r²SCAN+rVV10 as single points on VASP's structures and spins, with its own PAW files and its own energies of the elements. It then searched each for a lower electronic state, with the spin free and the atoms held. The structures, the band edges, any change in a larger supercell and any hydrogen-like estimate are taken from the first calculation, so those aren't checked.", "levels_above_valence_band": {"(+1/−1)": {"VASP_eV": 0.43, "dft_eV": 0.44, "difference_as_percent_of_the_gap": 1.4}}, "formation_energy_from_the_elements_in_mid_gap": {"VASP_eV": 0.88, "dft_eV": 0.86, "difference_as_percent": -2.8}, "search_by_charge": {"+1": "It found no state more than 0.05 eV lower.", "−1": "It found no state more than 0.05 eV lower."}}}, "HSE06": {"method": {"name": "HSE06 supercell at one k-point, with the atoms relaxed from where r²SCAN+rVV10 left them after a search in PBEsol, and corrected for its size, with r²SCAN+rVV10's changes of energy in a larger supercell of 128 atoms at four k-points", "program": "Our DFT code, after the semilocal runs in VASP 6.6.1, with our own scripts for the search, the relaxations and the size correction", "known_error": "As it's run here, 22 levels of single acceptors were 0.12 eV from measured ones on average, or 29% of their mean depth. It gave no value for 2 more, which may be the harder ones. For impurities of all sorts it missed our pass mark in Ge, since it lacked over a fifth of the levels and it often mistook the change from one guest to another: 30 levels were 24% of the gap off on average, and mostly too high. The tests of the method as it's run here weren't blind: the calculation, and our rules for which values count, were refined after results on those cases had been seen, though nothing was fitted to them."}, "values": {"host_band_gap_eV": 0.72, "stable_charges": [1, -1], "transition_levels": [{"charges": "+1/-1", "above_valence_band_eV": 0.48, "below_conduction_band_eV": 0.24}]}}, "DD-RSH-CAM": {"method": {"name": "DD-RSH-CAM supercell at one k-point, with the atoms relaxed from where r²SCAN+rVV10 left them after a search in PBEsol, and corrected for its size, with r²SCAN+rVV10's changes of energy in a larger supercell of 128 atoms at four k-points", "program": "Our DFT code, after the semilocal runs in VASP 6.6.1, with our own scripts for the search, the relaxations and the size correction", "known_error": "As it's run here, 20 levels of single acceptors were 0.53 eV from measured ones on average, or 122% of their mean depth, and mostly too deep. We count that as a miss. It gave no value for 4 more, which may be the harder ones. For impurities of all sorts it missed our pass mark in Ge, since it lacked over a fifth of the levels and it often mistook the change from one guest to another: 30 levels were 23% of the gap off on average, and mostly too high. The tests of the method as it's run here weren't blind: the calculation, and our rules for which values count, were refined after results on those cases had been seen, though nothing was fitted to them."}, "values": {"host_band_gap_eV": 0.54, "stable_charges": [1, -1], "transition_levels": [{"charges": "+1/-1", "above_valence_band_eV": 0.36, "below_conduction_band_eV": 0.18}]}}}, "agreement": "The functionals r²SCAN+rVV10, HSE06 and DD-RSH-CAM agree that this defect can turn positive (a donor level) or negative (an acceptor level), and that it is stable at a charge of +1 and −1. A level counts here however deep it is, and needn't dope the crystal. The one level that can be compared is (+1/−1): r²SCAN+rVV10, HSE06 and DD-RSH-CAM put it 60%, 67% and 67% of the way up their gaps, and differ by 7% of the gap. These results aren't independent: the hybrids start from r²SCAN+rVV10's structures and spins, or from each other's, and try no other charge, and r²SCAN+rVV10 takes HSE06's band edges.", "formation_energy_from_the_elements_in_mid_gap": {"about": "The guest comes from its element at 0 K, and any atom that it replaces returns to its own, so no compound limits their chemical potentials. The Fermi level is in the middle of HSE06's gap, and each method has its own lowest charge there. The elements have r²SCAN's structures and magnetic orders in each method, but for weak moments and moves worth under 0.05 eV, and any change that r²SCAN found in a larger supercell is added in each. Unless it's noted otherwise, the r²SCAN and rev-vdW-DF2 values are VASP's, shifted by our DFT code's difference from it on single points in r²SCAN. The HSE06 value comes from the same code and supercells as its levels, with no dispersion forces. The rev-vdW-DF2 value comes from single points in VASP on r²SCAN's structures and spins, at each charge within 0.5 eV of the lowest in r²SCAN. HSE06's and rev-vdW-DF2's formation energies haven't been checked against measurements. The charge in mid-gap is +1 in r²SCAN+rVV10, +1 in HSE06, −1 in rev-vdW-DF2.", "r²SCAN+rVV10": {"program": "VASP, shifted towards our DFT code", "charge": 1, "energy_eV": 0.86}, "HSE06": {"program": "our DFT code", "charge": 1, "energy_eV": 0.54, "by_charge_with_fermi_level_at_valence_band_top_eV": {"+1": 0.18, "−1": 1.14}}, "rev-vdW-DF2": {"program": "VASP, shifted towards our DFT code", "charge": -1, "energy_eV": 0.58}, "agreement": {"on_the_sign": "they agree", "spread_eV": 0.32, "spread_as_percent_of_the_mean_size": 48}}, "explaining_quantities": {"about": "These are for the first supercell, and the charges that came out stable, except those whose energy is only an estimate. Each functional relaxes from the last one's structure, and stops once it's predicted to gain under 8 meV more (16 in r²SCAN, after its first step), so distances may be a few hundredths of an Å off its own minimum, or still the last one's. One k-point can split bonds that should be equal, by as much as 6% for a soft centre in a narrow gap, and so a splitting of that size doesn't show a real distortion. A guest's move off its site may be false too. Orbitals are Kohn–Sham ones at the supercell's one k-point, which misses the band edges, and count from that functional's own valence-band top with no correction for the cell's charge, so they aren't transition levels. The nearest atoms needn't all be bonded.", "host_band_edges_on_r²SCAN+rVV10's_structure_with_the_mean_potentials_aligned": {"r²SCAN+rVV10": {"valence_band_top_eV": 0.0, "conduction_band_bottom_eV": 0.57}, "HSE06": {"valence_band_top_eV": -0.12, "conduction_band_bottom_eV": 0.6}}, "host_static_permittivity_in_r²SCAN_principal_values": [215.4, 215.4, 215.4], "r²SCAN+rVV10": {"moments_and_shares": "within VASP's atomic spheres", "nearest_atoms_of_the_replaced_atom_Å": {"Se": [3.07, 3.07, 3.07, 3.07, 3.07, 3.07]}, "by_charge": {"+1": {"nearest_atoms_Å": {"Se": [2.43, 2.43, 2.45, 2.46, 3.75, 3.75]}, "guest_off_its_site_Å": 0.71, "largest_move_of_a_host_atom_Å": 0.8, "the_cell's_moment_μB": 0, "highest_filled_orbital": {"eV": -0.42, "percent_on_the_guest": 0}, "lowest_empty_orbital": {"eV": 0.77, "percent_on_the_guest": 12}}, "-1": {"no_atom_moved_in_this_functional": true, "nearest_atoms_Å": {"Se": [3.05, 3.06, 3.07, 3.09, 3.09, 3.1]}, "guest_off_its_site_Å": 0.02, "largest_move_of_a_host_atom_Å": 0.05, "the_cell's_moment_μB": 0, "highest_filled_orbital": {"eV": -0.09, "percent_on_the_guest": 22}, "lowest_empty_orbital": {"eV": 0.93, "percent_on_the_guest": 0}}}}, "HSE06": {"moments_and_shares": "Hirshfeld's and Voronoi's, in our DFT code", "nearest_atoms_of_the_replaced_atom_Å": {"Se": [3.07, 3.07, 3.07, 3.07, 3.07, 3.07]}, "by_charge": {"+1": {"nearest_atoms_Å": {"Se": [2.44, 2.44, 2.46, 2.47, 3.79, 3.79]}, "guest_off_its_site_Å": 0.7, "largest_move_of_a_host_atom_Å": 0.8, "the_cell's_moment_μB": 0, "highest_filled_orbital": {"eV": -0.48, "percent_on_the_guest": 1}, "lowest_empty_orbital": {"eV": 1.02, "percent_on_the_guest": 6}}, "-1": {"no_atom_moved_in_this_functional": true, "nearest_atoms_Å": {"Se": [3.05, 3.06, 3.07, 3.09, 3.09, 3.1]}, "guest_off_its_site_Å": 0.02, "largest_move_of_a_host_atom_Å": 0.05, "the_cell's_moment_μB": 0, "highest_filled_orbital": {"eV": -0.14, "percent_on_the_guest": 17}, "lowest_empty_orbital": {"eV": 1.1, "percent_on_the_guest": 1}}}}, "DD-RSH-CAM": {"moments_and_shares": "Hirshfeld's and Voronoi's, in our DFT code", "nearest_atoms_of_the_replaced_atom_Å": {"Se": [3.07, 3.07, 3.07, 3.07, 3.07, 3.07]}, "by_charge": {"+1": {"nearest_atoms_Å": {"Se": [2.45, 2.45, 2.48, 2.48, 3.76, 3.76]}, "guest_off_its_site_Å": 0.69, "largest_move_of_a_host_atom_Å": 0.78, "the_cell's_moment_μB": 0, "highest_filled_orbital": {"eV": -0.51, "percent_on_the_guest": 1}, "lowest_empty_orbital": {"eV": 0.84, "percent_on_the_guest": 6}}, "-1": {"no_atom_moved_in_this_functional": true, "nearest_atoms_Å": {"Se": [3.05, 3.06, 3.07, 3.09, 3.09, 3.1]}, "guest_off_its_site_Å": 0.02, "largest_move_of_a_host_atom_Å": 0.05, "the_cell's_moment_μB": 0, "highest_filled_orbital": {"eV": -0.16, "percent_on_the_guest": 17}, "lowest_empty_orbital": {"eV": 0.92, "percent_on_the_guest": 1}}}}}, "structure": {"host": {"relaxed_in": "r²SCAN+rVV10", "relaxed_by": "our DFT code", "cell": {"a": 6.141}, "sites": [["Pb", "4a", 0, 0, 0], ["Se", "4b", 0.5, 0.5, 0.5]], "starting_structure": "a measured one from the Crystallography Open Database"}, "defect_in_r²SCAN+rVV10": {"supercell_vectors_Å": [[9.211, 0.0, -9.211], [0.0, 9.211, -9.211], [9.211, 9.211, 0.0]], "the_16_nearest_atoms_from_the_guest_by_charge_Å": {"+1": [["Se", -0.58, 2.29, -0.57], ["Se", -0.58, -2.29, -0.57], ["Se", 2.41, 0.0, -0.48], ["Se", -0.48, 0.0, 2.41], ["Se", -3.71, 0.0, -0.53], ["Se", -0.54, 0.0, -3.72], ["Pb", 2.71, 0.02, 2.71], ["Pb", 2.62, -3.06, -0.45], ["Pb", -0.45, -3.07, 2.62], ["Pb", 2.6, 3.09, -0.44], ["Pb", -0.45, 3.1, 2.6], ["Pb", 2.58, 0.01, -3.55], ["Pb", -3.55, 0.01, 2.58], ["Pb", -0.45, -2.96, -3.54], ["Pb", -3.54, -2.97, -0.46], ["Pb", -0.46, 3.0, -3.53]], "-1": [["Se", -0.01, 3.05, -0.02], ["Se", -0.02, -0.02, 3.06], ["Se", 3.07, -0.02, -0.03], ["Se", -0.01, -3.09, -0.02], ["Se", -3.09, -0.01, -0.01], ["Se", 0.0, -0.01, -3.1], ["Pb", -0.01, 3.04, 3.03], ["Pb", 3.03, 3.03, -0.02], ["Pb", 3.04, -0.01, 3.03], ["Pb", -3.05, 3.03, -0.01], ["Pb", 0.0, 3.04, -3.06], ["Pb", -0.01, -3.06, 3.04], ["Pb", -3.05, -0.01, 3.04], ["Pb", 3.04, -3.06, -0.01], ["Pb", -3.05, -0.01, -3.05], ["Pb", -3.05, -3.06, 0.0]]}}}, "notes": {"on all the methods": ["Charges from +1 to −1 were calculated, in a supercell of 54 atoms whose images lie 13.0 Å apart. There, at one mean-value k-point, away from Γ, VASP relaxed 50 defect structures with PBEsol, and then, with r²SCAN+rVV10, the best at each charge that the defect held. A relaxation stops, often at its first step in the second functional, once it is predicted to gain under 4 meV more in the first or 8 meV in the second (16 after its first step), and that gain is counted. One that runs out of steps may have up to 50 meV left. The size correction (after Kumagai and Oba) uses a static permittivity of over 200. Of the structures in PBEsol, 36 began from random distortions, at charges of +1, 0 and −1, and seven of these came to no usable end. Where PBEsol left other forms near the best there, the lowest few were relaxed in r²SCAN+rVV10 too. Last, three in PBEsol began from the best structure of a nearby charge. That stage, with its finds carried to nearby charges, lowered the first supercell's own state by 0.15 eV at 0. Since the first supercell's size can decide between close structures, two more of them, at charges of +1 and −1, were relaxed in r²SCAN+rVV10 in a larger one too. No clearly lower state came of that.", "Only the nearest neighbours are listed, so longer bonds may be left out.", "Every value leaves out spin–orbit coupling, which in r²SCAN+rVV10 narrows the host's gap by 0.54 eV (95%).", "The host was relaxed with its symmetry kept. On a coarser k-mesh that both codes took, VASP's gap with the supercell's PAW files differs from our DFT code's in HSE06 by +0.020 eV (+2.7%), and in DD-RSH-CAM by +0.061 eV (+11.4%). The conduction-band bottom is set by our DFT code's gap, so depths below it from VASP's cells would change by as much against VASP's own.", "DD-RSH-CAM's share of exact exchange comes from the electronic permittivity in r²SCAN, and wasn't made self-consistent. Fitted to the screening in the random-phase approximation on r²SCAN's bands, its inverse range is 1.19 Å⁻¹.", "Spin–orbit coupling closes the host's gap in r²SCAN, or nearly does, and may invert its bands, so that gap's change may understate how far the edges move.", "The search can still miss a lower structure. In 91 settled defects of a random sample, twelve further random starting structures at each charge that they held lowered the least energy at some Fermi level by over 0.1 eV in 11, in r²SCAN's first supercell. The median of those falls was 0.4 eV (17% of the gap), and the largest 1.9 eV. Counting unstable charges too, 27 of 424 states fell by over 0.1 eV. This record's values include no such further random structures.", "At a charge of 0, the stage with random starts replaced the search's earlier state, for a gain of under 0.5 eV. That earlier state didn't go on to any larger supercell or hybrid, where it could be the lower. ", "To scale any error here, 0.1 eV is 14% of this crystal's gap in HSE06. The tests and other runs of ours that the methods' notes cite mostly used earlier builds of the programs."], "on r²SCAN+rVV10": ["Aligned by the mean electrostatic potential, HSE06's valence-band top lies 0.12 eV below r²SCAN+rVV10's, and its conduction-band bottom 0.03 eV above r²SCAN+rVV10's, whose gap is 0.57 eV with the supercell's settings. Unless it is said below, a deep level stays put while those edges move, so its depth changes by that edge's shift.", "With r²SCAN+rVV10, VASP also relaxed the states that are stable or nearly so in a larger supercell, of 128 atoms whose images lie 17.4 Å apart, and corrected them likewise. That changed their energies by +0.27 eV at +1, +0.18 eV at 0 and −0.02 eV at −1. In that cell they and the perfect crystal were last relaxed with four k-points in place of one, which by itself changed their energies by up to 0.05 eV. The results include those changes, while the structures and the relaxation that follows a capture are the first cell's. Any other charge takes the change of the nearest one that was repeated. Counting from the valence-band top, the first cell alone gave (+1/−1) at 0.58 eV. A still larger cell might move (+1/−1) and the formation energy by up to as much again, either way.", "The level (+1/−1) takes more than one electron at once (negative U), and there the charge 0 lies 0.28 eV higher.", "At a charge of −1, it has 6 Se at 3.05 to 3.10 Å, where Pb had 6 Se at 3.07 Å. At a charge of +1, it has 4 Se at 2.43 to 2.46 Å, where Pb had 6 Se at 3.07 Å (of which 2 Se are now 3.75 Å away), and lies 0.7 Å off the site, and 2 Se atoms have moved 0.8 Å towards the defect's site.", "At a charge of 0 the defect can capture an electron from the conduction-band bottom, which frees 0.56 eV. The atoms then move, by 9.6 amu^½ Å in mass-weighted distance. Any error in HSE06's gap passes into these energies. This capture is at the level (0/−1), 0.16 eV above the valence-band top and 0.56 eV below the conduction-band bottom. That isn't among the levels above, since the state at a charge of 0 misses being stable by 0.28 eV where it comes nearest. In that state, with one unpaired electron and 39% of the atoms' spin on one Ga, it has 4 Se at 2.59 to 2.82 Å, where Pb had 6 Se at 3.07 Å (of which 2 Se are now 3.46 to 3.49 Å away), and lies 0.4 Å off the site. With the atoms held, the captured electron's level lies near its band as the supercell's own run has that, which needn't be at the edge from which these energies count. So it may be mixed with that band's states, which would weaken the forces, and the relaxation energy, the phonons' energy, the Huang–Rhys factor, the barrier and any emission aren't settled. In our tests of an earlier version of this method in GaN, emission peaks were 0.15 to 0.9 eV too low, or 4 to 26% of its gap.", "The chemical potentials rest on energies at 0 K in r²SCAN+rVV10, by our DFT code, of the elements, the host and any competing phases, each relaxed within its symmetry and searched for lower magnetic states in small cells. Those phases were picked from lists of known and predicted crystals by earlier calculations and learned potentials' estimates, so one may have been missed. Unmeasured cells that seem to be only the host with a little of the guest weren't counted.", "The formation energy depends only on the difference between the two chemical potentials, and other pairs may give the same."], "on HSE06": ["Our DFT code then relaxed the perfect cell and three of the defect's structures in HSE06, on the same lattice but without dispersion forces. The perfect cell's atoms hardly moved. The valence-band top is the perfect cell's highest level, moved by HSE06's step from its k-point to the true top, and the gap of 0.7 eV is HSE06's by our DFT code.", "At each structure's end our DFT code searched for a lower electronic state, with the net spin free. The atoms were held in that search, so it can miss a state that is lower only once they have moved. For the states that count it found none more than 0.03 eV lower.", "With r²SCAN+rVV10, VASP also relaxed the states that are stable or nearly so in a larger supercell, of 128 atoms whose images lie 17.4 Å apart, and corrected them likewise. That changed their energies by +0.27 eV at +1, +0.18 eV at 0 and −0.02 eV at −1. In that cell they and the perfect crystal were last relaxed with four k-points in place of one, which by itself changed their energies by up to 0.05 eV. HSE06 wasn't run in that cell, and its energies at those charges are given the same changes. A still larger cell might move a level by up to as much again, either way. Any other charge takes the change of the nearest one that was repeated.", "As the Fermi level rises through the gap, the defect's charge goes from +1 to −1. (+1/−1) lies 0.48 eV above the valence-band top and 0.24 eV below the conduction-band bottom. It takes more than one electron at once (negative U), and there the charge 0 lies 0.24 eV higher by a hydrogen-like estimate.", "Counting from the valence-band top, the study from r²SCAN+rVV10's energies, in the same gap, has (+1/−1) at 0.43 eV.", "At a charge of −1, it has 6 Se at 3.05 to 3.10 Å, where Pb had 6 Se at 3.07 Å. At a charge of +1, it has 4 Se at 2.44 to 2.47 Å, where Pb had 6 Se at 3.07 Å (of which 2 Se are now 3.79 Å away), and lies 0.7 Å off the site, and 2 Se atoms have moved 0.8 Å towards the defect's site.", "The defect's own relaxation in HSE06 gained 0.02 eV at +1, 0.01 eV at 0 and 0.00 eV at −1."], "on DD-RSH-CAM": ["Our DFT code then relaxed the perfect cell and three of the defect's structures in DD-RSH-CAM, on the same lattice but without dispersion forces. The perfect cell's atoms hardly moved. The valence-band top is the perfect cell's highest level, moved by DD-RSH-CAM's step from its k-point to the true top, and the gap of 0.5 eV is DD-RSH-CAM's by our DFT code. DD-RSH-CAM's share of exact exchange falls from 100% at short range to 6% at long range, which is the inverse of the crystal's electronic permittivity, and is half way between at 0.4 Å.", "At each structure's end our DFT code searched for a lower electronic state, with the net spin free. The atoms were held in that search, so it can miss a state that is lower only once they have moved. For the states that count it found none more than 0.03 eV lower.", "With r²SCAN+rVV10, VASP also relaxed the states that are stable or nearly so in a larger supercell, of 128 atoms whose images lie 17.4 Å apart, and corrected them likewise. That changed their energies by +0.27 eV at +1, +0.18 eV at 0 and −0.02 eV at −1. In that cell they and the perfect crystal were last relaxed with four k-points in place of one, which by itself changed their energies by up to 0.05 eV. DD-RSH-CAM wasn't run in that cell, and its energies at those charges are given the same changes. A still larger cell might move a level by up to as much again, either way. Any other charge takes the change of the nearest one that was repeated.", "As the Fermi level rises through the gap, the defect's charge goes from +1 to −1. (+1/−1) lies 0.36 eV above the valence-band top and 0.18 eV below the conduction-band bottom. It takes more than one electron at once (negative U), and there the charge 0 lies 0.18 eV higher by a hydrogen-like estimate.", "Counting from the valence-band top, the study from r²SCAN+rVV10's energies, in HSE06's gap of 0.7 eV, has (+1/−1) at 0.43 eV. That puts (+1/−1) 0.29 eV below HSE06's conduction-band bottom.", "At a charge of −1, it has 6 Se at 3.05 to 3.10 Å, where Pb had 6 Se at 3.07 Å. At a charge of +1, it has 4 Se at 2.45 to 2.48 Å, where Pb had 6 Se at 3.07 Å (of which 2 Se are now 3.76 Å away), and lies 0.7 Å off the site, and 2 Se atoms have moved 0.8 Å towards the defect's site.", "The defect's own relaxation in DD-RSH-CAM gained 0.02 eV at +1, 0.00 eV at 0 and 0.00 eV at −1."]}, "run_times": ["HSE06 single point, with a search for lower states, in our DFT code (54 atoms): 208 s on 8 vCPUs (AMD EPYC).", "HSE06 relaxation, with a search for lower states, in our DFT code, 4 runs (54 atoms): 107 to 1,027 s each on 8 vCPUs (AMD EPYC, Intel Xeon).", "HSE06 band edges of the host in our DFT code (2 atoms): 6 s on 16 vCPUs (AMD EPYC).", "DD-RSH-CAM single point, with a search for lower states, in our DFT code (54 atoms): 393 s on 8 vCPUs (AMD EPYC).", "DD-RSH-CAM relaxation, with a search for lower states, in our DFT code, 4 runs (54 atoms): 129 to 882 s each on 8 vCPUs (AMD EPYC, Intel Xeon).", "DD-RSH-CAM band edges of the host in our DFT code (2 atoms): 6 s on 16 vCPUs (AMD EPYC).", "HSE06 single point of a reference in our DFT code, 2 runs (1 to 4 atoms): 15 to 23 s each on 8 vCPUs (AMD EPYC).", "r²SCAN+rVV10 single point, with a search for lower states, in our DFT code, 3 runs (54 atoms): 60 to 159 s each on 8 vCPUs (AMD EPYC, Intel Xeon).", "r²SCAN+rVV10 single point of a reference in our DFT code, 2 runs (1 to 4 atoms): 4 s each on 8 vCPUs (AMD EPYC)."]}